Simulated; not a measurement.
{"formula": "Ce3CI5", "space_group": "P-1", "property": "surface energy and band edges", "of": {"face": "(0 0 1)", "termination": "I, with I at 0.95 Å and I at 1.73 Å beneath it as cut"}, "method": {"name": "r²SCAN on a slab", "program": "dft", "known_error": "Magnets with a gap are untested, and on ten faces of other crystals ionisation energies were on average 0.8 eV too low in r²SCAN and 0.4 eV off in HSE06, and up to 1.7 and 1.1 too low."}, "notes": ["The slab was started in the crystal's magnetic order, and no other was tried at the face.", "Its f electrons can settle in other orbitals than the crystal's, which isn't checked directly. In our tests that moved a metal's surface energy by about 0.1 J/m², and made an oxide's far too high.", "The moments are sizes, for each element's outermost atoms, however deep those lie. Each is within a sphere whose radius is about 0.4 of its atom's shortest bond, so a change in that bond at the face changes the value by that alone.", "The cut breaks 2.7 Ce–I (3.50 Å) bonds per nm², for the two new faces together.", "The slab's atoms weren't shaken in DFT, so any distortion that orders the orbitals at the face may have been missed. In our tests with a U on six faces whose ions have a choice of orbitals, shaking lowered two surface energies, by 12 and 23%.", "The slab is bare and stoichiometric. A learned potential (PET-OMat) chose its cut and starting positions, from which r²SCAN relaxed it, with its middle held. A reconstruction may have been missed.", "The values leave out spin–orbit coupling.", "The remaining notes are on the crystal's structure and ground state.", "r²SCAN leaves the 4f electron of trivalent Ce at the Fermi level, which can make an insulator a metal. A partly filled 4f shell has several states in r²SCAN, and a calculation can end in one that is up to 0.1 eV per atom above the lowest.", "Beside the open 4f shell of trivalent Ce, Eu or Yb, the gap in r²SCAN usually opens at the 4f levels, and was 4 to 8 times too narrow in our tests on five oxides.", "r²SCAN can choose the wrong magnetic order, or give one to a crystal that really has none."], "caution": "Some of these results are doubtful; see the notes after them.", "structure": {"cell": {"a": 7.989, "b": 9.746, "c": 9.817, "alpha": 107.33, "beta": 96.85, "gamma": 104.69}, "sites": [["Ce", "2i", 0.0311, 0.2334, 0.4219], ["Ce", "2i", 0.1073, 0.5403, 0.2754], ["Ce", "2i", 0.379, 0.6349, 0.6818], ["C", "2i", 0.0881, 0.5302, 0.5413], ["I", "2i", 0.0894, 0.8752, 0.3177], ["I", "2i", 0.1919, 0.2289, 0.1371], ["I", "2i", 0.2582, 0.587, 0.9664], ["I", "2i", 0.3489, 0.9602, 0.777], ["I", "2i", 0.455, 0.3054, 0.5938]], "relaxed_in": "r²SCAN", "starting_structure": "a calculated one from the Materials Project", "slab": {"atoms": 108, "thickness_A": 27.5, "surface_cell": {"a": 10.92, "b": 14.08, "gamma": 78.3}}}, "values": {"surface_energy_J_per_m2": 0.075, "ionisation_energy_eV": 4.05, "electron_affinity_eV": 3.87, "gap_at_face_eV": 0.18, "tensile_surface_stress_averaged_over_directions_N_per_m": 0.0, "outer_atoms_move_out_from_slab_middle_A": {"I": -0.08}, "moment_within_spheres_of_topmost_atoms_μB": {"Ce": 1.16}, "their_moment_within_spheres_in_the_crystal_μB": {"Ce": 1.17}}, "ground_state": {"method": "r²SCAN", "program": "dft", "energy_above_hull_meV_per_atom": 0, "magnetic_order": "antiferromagnetic", "kind_of_order_is_decided_in_this_method": false}, "notes_on_the_results": {"notes": ["The face is weakly bound and r²SCAN lacks long-range dispersion forces, so its surface energy may be too low.", "A calculation of the band edges in HSE06 failed.", "In r²SCAN+U (U = 1 eV on Ce) the crystal has a gap of 0.34 eV. Here it's relaxed and cut without the U, which our slabs keep only for closed shells, or for magnets with a clear gap. The slab's d or f electrons may still have settled in other orbitals than the crystal's, which isn't checked directly.", "The remaining notes are on the crystal's structure and ground state.", "The magnetic order is undecided, since the states that were compared may fill their orbitals differently.", "The ground state's band edges weren't searched for again with spin–orbit coupling, so its gap with that may be too wide."]}, "run_times": {"this_property": ["The learned potential PET-OMat, first guess at the structure, which DFT may not use (36 atoms): 15 s on 4 vCPUs (AMD EPYC).", "The learned potential PET-OMat, screening and relaxations of candidate slabs, 4 runs: from 90 s (at most 96 atoms, 1 face) to 6.9 min (at most 96 atoms, 12 faces) on 16 vCPUs, summing to 14 min.", "r²SCAN relaxation in a fixed cell, 2 runs (72 atoms, spin-polarised, cell with vacuum): 1.9 min (4 k-points, 4 steps) and 7.2 min (6 k-points, 5 steps) on 16 vCPUs.", "r²SCAN relaxation in a fixed cell, 4 runs (spin-polarised, cell with vacuum): from 4.9 min (72 atoms, 4 k-points, 7 steps) to 17 min (108 atoms, 4 k-points, 5 steps) on 32 vCPUs (Intel Xeon), summing to 34 min.", "r²SCAN single point, 12 runs (spin-polarised): from 35 s (36 atoms, 24 k-points) to 19 min (108 atoms, 9 k-points, cell with vacuum) on 16 vCPUs, summing to 60 min.", "r²SCAN single point with band energies, 5 runs (spin-polarised): from 54 s (36 atoms, 8 k-points, bands at 1 k-point) to 35 min (108 atoms, 9 k-points, bands at 14 k-points, cell with vacuum) on 16 vCPUs, summing to 71 min.", "HSE06 single point with band energies, with its SCF unconverged, 2 runs (36 atoms, 4 k-points, bands at 3 k-points, spin-polarised): 7.6 to 18 min each on 32 vCPUs (Intel Xeon).", "PBEsol+U single point, with its SCF unconverged, 2 runs (36 atoms, 4 k-points, spin-polarised): 21 to 43 min each on 16 vCPUs (Intel Xeon).", "PBEsol+U single point (36 atoms, 4 k-points, spin-polarised): 88 min on 16 vCPUs (Intel Xeon).", "PBEsol+U search for the lowest filling of the orbitals, with its SCF unconverged (36 atoms, 4 k-points, spin-polarised, light settings): 16 min on 4 vCPUs (Intel Xeon).", "HSE06 single point with band energies, 2 runs (36 atoms, 4 k-points, spin-polarised): 6.2 h (bands at 7 k-points) and 9.0 h (bands at 3 k-points) on 32 vCPUs (Intel Xeon).", "HSE06 single point, with its SCF unconverged, 2 runs (72 atoms, 4 k-points, spin-polarised, cell with vacuum): 2.7 to 2.9 h each on 32 vCPUs (Intel Xeon).", "HSE06 single point, out of memory (72 atoms, 4 k-points, spin-polarised, cell with vacuum): 19 s on 32 vCPUs (Intel Xeon).", "HSE06 single point, out of memory (72 atoms, 4 k-points, spin-polarised, cell with vacuum): 41 s on 16 vCPUs (AMD EPYC).", "Together these used 781 vCPU-hours.", "These runs were for 3 cuts of its faces together."]}}